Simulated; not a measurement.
{"formula": "Sr3Ti5O12", "space_group": "C2/c", "property": "electric field gradients and quadrupole couplings", "method": {"name": "r²SCAN+U (U = 1.4 eV on Ti)", "program": "dft", "known_error": "In our tests on 74 crystals, none a known magnet or with a U, 83 quadrupole couplings lay typically 10% from the measured ones, but small ones can be far off, and in four salts with nearly degenerate d orbitals Fe's Mössbauer splittings were mostly 1.6 to 3 times too large."}, "notes": ["The gradients are for atoms at rest. Vzz is the tensor's principal value of largest size. A coupling is the size of eQVzz/h, for the isotope's tabulated quadrupole moment Q (Stone, IAEA, INDC(NDS)-0833, 2021). A site's number counts its element's sites in the structure's order.", "The gradients are those of the magnetic state, whose order, uneven filling of the orbitals or slight distortion can give a site a gradient or an asymmetry that the structure's symmetry forbids. Where it makes a site's atoms differ, the largest is given. An NQR line leaves out the hyperfine field of that order, which would split it.", "The remaining notes are on the crystal's structure and ground state.", "r²SCAN+U can choose the wrong magnetic order, or give one to a crystal that really has none.", "A U can give moments to a compound with one d electron that really has none, as it does the metal SrVO₃, and VO₂, whose ions really pair.", "With a U, an order of the d orbitals can distort a crystal far more than it really does."], "caution": "Some of these results are doubtful; see the notes after them.", "structure": {"cell": {"a": 12.89, "b": 18.274, "c": 11.15, "beta": 125.16}, "sites": [["Sr", "4e", 0, 0.1251, 0.25], ["Sr", "4e", 0, 0.6257, 0.25], ["Sr", "8f", 0.0619, 0.3129, 0.1245], ["Sr", "8f", 0.1862, 0.0627, 0.8742], ["Ti", "4a", 0, 0, 0], ["Ti", "4b", 0, 0.5, 0], ["Ti", "4c", 0.25, 0.25, 0], ["Ti", "4d", 0.25, 0.25, 0.5], ["Ti", "8f", 0.0639, 0.1877, 0.6249], ["Ti", "8f", 0.1877, 0.4384, 0.3736], ["Ti", "8f", 0.2494, 0.1258, 0.2487], ["O", "8f", 0.0098, 0.094, 0.613], ["O", "8f", 0.0561, 0.2552, 0.916], ["O", "8f", 0.0892, 0.4009, 0.605], ["O", "8f", 0.0981, 0.21, 0.4883], ["O", "8f", 0.1105, 0.4939, 0.9166], ["O", "8f", 0.1356, 0.0519, 0.1979], ["O", "8f", 0.1361, 0.4443, 0.1809], ["O", "8f", 0.1428, 0.0408, 0.4911], ["O", "8f", 0.1467, 0.3449, 0.3856], ["O", "8f", 0.1858, 0.1985, 0.3002], ["O", "8f", 0.205, 0.192, 0.8129], ["O", "8f", 0.2343, 0.3459, 0.8996]], "relaxed_in": "r²SCAN+U (U = 1.4 eV on Ti)", "starting_structure": "a calculated one from the Alexandria database"}, "values": {"sites": {"Sr1": {"Vzz_1e21_V_per_m2": -5.98, "asymmetry": 0.22, "isotope": "87Sr", "quadrupole_coupling_size_MHz": 44.1, "highest_NQR_line_MHz": 7.32}, "Sr2": {"Vzz_1e21_V_per_m2": -5.52, "asymmetry": 0.03, "isotope": "87Sr", "quadrupole_coupling_size_MHz": 40.7, "highest_NQR_line_MHz": 6.79}, "Sr3": {"Vzz_1e21_V_per_m2": -5.31, "asymmetry": 0.04, "isotope": "87Sr", "quadrupole_coupling_size_MHz": 39.2, "highest_NQR_line_MHz": 6.53}, "Sr4": {"Vzz_1e21_V_per_m2": -5.58, "asymmetry": 0.1, "isotope": "87Sr", "quadrupole_coupling_size_MHz": 41.2, "highest_NQR_line_MHz": 6.85}, "Ti1": {"Vzz_1e21_V_per_m2": 6.76, "asymmetry": 0.78, "Vzz_axis": "at 27° to its shortest bond (to O)", "isotope": "49Ti", "quadrupole_coupling_size_MHz": 40.4, "highest_NQR_line_MHz": 8.09}, "Ti2": {"Vzz_1e21_V_per_m2": 6.19, "asymmetry": 0.35, "Vzz_axis": "at 21° to its shortest bond (to O)", "isotope": "49Ti", "quadrupole_coupling_size_MHz": 37.0, "highest_NQR_line_MHz": 7.82}, "Ti3": {"Vzz_1e21_V_per_m2": 6.05, "asymmetry": 0.28, "Vzz_axis": "at 19° to its shortest bond (to O)", "isotope": "49Ti", "quadrupole_coupling_size_MHz": 36.2, "highest_NQR_line_MHz": 7.68}, "Ti4": {"Vzz_1e21_V_per_m2": 5.82, "asymmetry": 0.32, "Vzz_axis": "at 19° to its shortest bond (to O)", "isotope": "49Ti", "quadrupole_coupling_size_MHz": 34.7, "highest_NQR_line_MHz": 7.37}, "Ti5": {"Vzz_1e21_V_per_m2": -4.12, "asymmetry": 0.16, "Vzz_axis": "at 48° to its shortest bond (to O)", "isotope": "49Ti", "quadrupole_coupling_size_MHz": 24.6, "highest_NQR_line_MHz": 5.25}, "Ti6": {"Vzz_1e21_V_per_m2": -3.99, "asymmetry": 0.08, "Vzz_axis": "at 48° to its shortest bond (to O)", "isotope": "49Ti", "quadrupole_coupling_size_MHz": 23.9, "highest_NQR_line_MHz": 5.11}, "Ti7": {"Vzz_1e21_V_per_m2": -4.01, "asymmetry": 0.2, "Vzz_axis": "along a", "isotope": "49Ti", "quadrupole_coupling_size_MHz": 24.0, "highest_NQR_line_MHz": 5.11}, "O1": {"Vzz_1e21_V_per_m2": 1.69, "asymmetry": 0.88, "isotope": "17O", "quadrupole_coupling_size_MHz": 1.05, "highest_NQR_line_MHz": 0.283}, "O2": {"Vzz_1e21_V_per_m2": 1.67, "asymmetry": 0.79, "isotope": "17O", "quadrupole_coupling_size_MHz": 1.03, "highest_NQR_line_MHz": 0.283}, "O3": {"Vzz_1e21_V_per_m2": 1.73, "asymmetry": 0.79, "isotope": "17O", "quadrupole_coupling_size_MHz": 1.07, "highest_NQR_line_MHz": 0.293}, "O4": {"Vzz_1e21_V_per_m2": 1.65, "asymmetry": 0.72, "isotope": "17O", "quadrupole_coupling_size_MHz": 1.02, "highest_NQR_line_MHz": 0.282}, "O5": {"Vzz_1e21_V_per_m2": 1.6, "asymmetry": 0.35, "isotope": "17O", "quadrupole_coupling_size_MHz": 0.991, "highest_NQR_line_MHz": 0.291}, "O6": {"Vzz_1e21_V_per_m2": 1.68, "asymmetry": 0.43, "isotope": "17O", "quadrupole_coupling_size_MHz": 1.04, "highest_NQR_line_MHz": 0.302}, "O7": {"Vzz_1e21_V_per_m2": 1.65, "asymmetry": 0.82, "isotope": "17O", "quadrupole_coupling_size_MHz": 1.02, "highest_NQR_line_MHz": 0.279}, "O8": {"Vzz_1e21_V_per_m2": 1.6, "asymmetry": 0.71, "isotope": "17O", "quadrupole_coupling_size_MHz": 0.992, "highest_NQR_line_MHz": 0.275}, "O9": {"Vzz_1e21_V_per_m2": 1.71, "asymmetry": 0.8, "isotope": "17O", "quadrupole_coupling_size_MHz": 1.06, "highest_NQR_line_MHz": 0.289}, "O10": {"Vzz_1e21_V_per_m2": 1.61, "asymmetry": 0.49, "isotope": "17O", "quadrupole_coupling_size_MHz": 0.997, "highest_NQR_line_MHz": 0.287}, "O11": {"Vzz_1e21_V_per_m2": 1.65, "asymmetry": 0.55, "isotope": "17O", "quadrupole_coupling_size_MHz": 1.02, "highest_NQR_line_MHz": 0.291}, "O12": {"Vzz_1e21_V_per_m2": 1.65, "asymmetry": 0.76, "isotope": "17O", "quadrupole_coupling_size_MHz": 1.02, "highest_NQR_line_MHz": 0.282}}}, "ground_state": {"method": "r²SCAN+U", "program": "dft", "energy_above_hull_meV_per_atom": 31, "magnetic_order": "antiferromagnetic", "kind_of_order_is_decided_in_this_method": false}, "notes_on_the_results": {"notes": ["Where the asymmetry is near 1, Vzz's sign and axis say little.", "The remaining notes are on the crystal's structure and ground state.", "The crystal's structure is within 0.1 Å of space group Ia-3d.", "The crystal's relaxation began in space group Ia-3d with 80 atoms in the primitive cell, and didn't keep that symmetry.", "The magnetic order is undecided, since the lowest states are too close to rank with confidence.", "The electrons with a U may settle in several states, and this is the lowest that a search found in this cell."]}, "run_times": {"this_property": ["r²SCAN+U single point with electric field gradients (80 atoms, 36 k-points, spin-polarised): 9.5 min on 16 vCPUs (Intel Xeon)."]}}